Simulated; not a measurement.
{"formula": "Sn2GeF8", "space_group": "C2/m", "property": "Bader charges", "method": {"name": "r²SCAN+rVV10, with Bader's analysis of the density", "program": "our DFT code", "known_error": "In our tests on over 100 crystals, our DFT code's and VASP's mean charges of an element differed by 0.01 e in the median, and by about 0.3 e at most, in perchlorates, where our DFT code's match a calculation with all the electrons."}, "notes": ["A Bader charge is not an oxidation state: in a salt it's usually smaller, and in an alloy it also counts how the atoms share the space.", "Our own script averages the atoms' charges, and gives any maximum of the density on a bond between two like atoms of a non-metal or metalloid to those atoms.", "The values leave out spin–orbit coupling.", "The remaining notes are on the crystal's structure and ground state.", "The gap of a halide in r²SCAN+rVV10 is typically 25 to 35% too narrow, by our tests."], "structure": {"cell": {"a": 9.406, "b": 7.13, "c": 5.32, "beta": 105.67}, "sites": [["Sn", "4i", 0.355, 0, 0.7097], ["Ge", "2a", 0, 0, 0], ["F", "4i", 0.1148, 0, 0.7795], ["F", "4i", 0.3999, 0, 0.1167], ["F", "8j", 0.1152, 0.1785, 0.1966]], "relaxed_in": "r²SCAN+rVV10", "starting_structure": "a calculated one from the Alexandria database"}, "values": {"mean_charges_e": {"Sn": 1.67, "Ge": 2.8, "F": -0.77}, "mean_basin_volumes_Å3": {"Sn": 22.4, "Ge": 5.5, "F": 15.1}}, "ground_state": {"method": "r²SCAN+rVV10", "program": "our DFT code", "energy_above_hull_meV_per_atom": 24, "magnetic_order": "none"}, "run_times": {"this_property": ["Our DFT code, r²SCAN+rVV10 single point with Bader charges (11 atoms, 245 k-points): 9 s on 16 vCPUs (AMD EPYC)."]}}